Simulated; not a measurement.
{"material": "amorphous Fe₆₄B₂₃Mo₁₃", "nominal_atomic_percent": {"B": 23.0, "Fe": 64.0, "Mo": 13.0}, "how_its_cells_were_made": "The learned potential PET-OMat-S 1.0 cooled 4 melts of about 100 atoms (starting temperature 2700 to 3000 K) at 76 to 83 K/ps, with its pressure corrected to DFT's, to 45% of their starting temperature, and then to 300 K in a few ps. VASP, in r²SCAN at one k-point, with collinear spin from a ferromagnetic start, then relaxed each glass's atoms and volume at 0 K. So fast a quench leaves more disorder than a real glass has, and the composition may really crystallise or unmix.", "cell": "Number 4 of 4. One cell's values scatter about the glass's.", "atoms_in_the_cell": {"B": 24, "Fe": 66, "Mo": 13}, "structure": {"method": "A learned potential's quench, relaxed in r²SCAN by VASP.", "cubic_cell_side_angstrom": 10.396, "positions_angstrom": {"B": [[8.2, 9.7, 6.7], [4.32, 8.84, 2.64], [7.6, 9.08, 3.9], [1.76, 2.62, 2.02], [1.96, 5.74, 9.47], [5.36, 5.62, 5.57], [4.64, 4.71, 1.58], [1.28, 0.44, 4.61], [0.91, 8.92, 8.69], [7.06, 3.51, 7.46], [1.4, 7.55, 2.87], [0.26, 2.4, 1.17], [8.21, 6.48, 8.99], [5.58, 1.11, 5.51], [2.19, 3.02, 6.49], [9.49, 0.4, 7.05], [6.8, 3.36, 3.49], [5.89, 0.64, 7.2], [4.51, 0.81, 8.23], [9.32, 8.38, 3.66], [2.46, 8.21, 6.49], [7.63, 2.84, 0.23], [8.87, 1.47, 4.22], [9.24, 5.69, 5.39]], "Fe": [[4.71, 2.39, 3.87], [3.39, 6.51, 5.88], [9.44, 6.49, 7.22], [8.76, 6.11, 0.62], [0.2, 1.47, 3.06], [10.09, 7.94, 1.62], [4.76, 10.22, 4.14], [8.22, 7.73, 5.39], [4.29, 0.66, 10.2], [1.36, 7.06, 7.76], [3.76, 7.26, 8.4], [2.66, 4.71, 7.84], [8.21, 10.3, 8.74], [6.92, 0.9, 3.72], [3.82, 2.91, 9.2], [4.99, 4.88, 3.55], [3.8, 2.75, 1.17], [5.73, 9.43, 8.77], [6.55, 9.57, 5.66], [1.07, 5.96, 1.19], [1.72, 3.05, 4.25], [7.86, 7.42, 2.61], [0.85, 4.83, 6.06], [7.58, 8.08, 7.88], [2.53, 1.37, 7.85], [3.0, 1.27, 5.39], [2.84, 4.31, 2.56], [9.03, 4.04, 6.83], [8.73, 10.05, 2.27], [0.28, 9.68, 0.17], [5.59, 7.43, 6.81], [9.29, 1.18, 0.26], [6.09, 2.49, 1.7], [8.47, 2.29, 2.2], [9.5, 3.75, 0.33], [0.26, 4.09, 2.42], [6.25, 3.63, 5.51], [7.22, 5.67, 6.94], [5.1, 4.83, 7.72], [9.75, 7.79, 9.46], [7.59, 4.52, 1.88], [6.1, 6.59, 9.3], [5.77, 4.2, 10.37], [2.77, 9.62, 8.97], [9.39, 10.07, 4.97], [0.6, 9.52, 3.19], [9.86, 8.78, 7.25], [7.68, 4.5, 9.13], [4.74, 0.5, 1.98], [3.8, 5.55, 10.28], [1.91, 7.68, 10.15], [0.37, 0.57, 8.6], [6.04, 6.33, 1.46], [1.73, 3.81, 0.13], [1.87, 1.27, 0.29], [0.93, 3.03, 8.32], [9.82, 6.17, 3.33], [1.87, 5.77, 4.0], [4.6, 2.44, 6.82], [2.62, 1.01, 2.97], [6.88, 0.43, 0.58], [3.58, 4.17, 5.4], [7.57, 8.35, 0.13], [8.95, 2.45, 8.59], [6.34, 9.15, 2.22], [1.36, 9.95, 6.53]], "Mo": [[0.19, 1.97, 5.96], [3.49, 6.78, 2.26], [10.33, 5.21, 9.0], [4.13, 9.66, 6.6], [7.26, 5.58, 4.23], [9.08, 3.65, 4.35], [4.63, 8.34, 0.4], [0.53, 7.54, 5.23], [2.44, 9.34, 1.5], [5.46, 7.57, 4.18], [7.72, 1.58, 6.33], [2.74, 8.77, 4.32], [6.34, 2.01, 8.96]]}}, "density": {"method": "The volume that VASP's r²SCAN gave after the learned potential's quench.", "known_error": "Against 31 measured amorphous metals it was 3% high on average, and its root-mean-square error in a change was 9%.", "g_per_cm3": 7.67}}